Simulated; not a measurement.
{"formula": "FePt7Cu4", "space_group": "C2/m", "property": "magnetic ground state among collinear orders", "method": {"name": "r²SCAN", "program": "dft", "known_error": "On metals of V to Ni other than oxides and halides in our tests, it told rightly whether a magnet has a net moment or is an antiferromagnet in 82 of 96, made strong magnets' net moments 14% too large on average, and gave moments to 13 of 22 that have no magnetic order. Its competing phases and elements may have used any of our builds. Put on one zero, their energies agreed within 0.13 meV per atom in nine of ten, but about one magnetic run in fifty ended in another state."}, "notes": ["The moments are spins alone, and a site's is that within a sphere whose radius is about 0.4 of its atom's shortest bond.", "A label such as Pt1 counts that element's sites, in the structure's order.", "The values with spin–orbit coupling rest on a further run, with no atom moved and the spins started along c. All the others leave it out.", "Moments that are too large can reverse the polarisation's sign, as they do in iron.", "r²SCAN puts the magnetic metals Cr, Fe and Co too low in energy beside many of their compounds, so one that has been made can seem unstable, most of all where that element is among its competing phases.", "In our tests r²SCAN made most magnetic metals' net moments too large, a few by over half. A weak moment can be several times too large, and even a large one may not be real."], "caution": "Some of these results are doubtful; see the notes after them.", "values": {"magnetic_order": "ferromagnetic", "kind_of_order_is_decided_in_this_method": true, "net_moment_μB_per_formula_unit": 4.78, "magnetisation_T": 0.33, "site_moments_μB": {"Fe": 3.51, "Pt1": 0.04, "Pt2": 0.2, "Pt3": 0.1, "Pt4": 0.31, "Cu2": 0.03}, "spin_polarisation_at_fermi_level_percent": -11, "with_spin_orbit": {"sizes_of_spin_moments_μB": {"Fe": 3.48, "Pt": {"from": 0.03, "to": 0.29}}, "net_spin_moment_μB_per_formula_unit": 4.7}, "without_it_on_the_same_k_points": {"sizes_of_spin_moments_μB": {"Fe": 3.51, "Pt": {"from": 0.04, "to": 0.31}}, "net_spin_moment_μB_per_formula_unit": 4.8}, "list_of_orders": [{"order": "parallel spins", "energy_meV_per_magnetic_atom": 0}, {"order": "spins opposed in none of the Fe–Fe pairs at 3.87 Å, none at 4.61 Å and all at 10.58 Å", "energy_meV_per_magnetic_atom": 5.6}, {"order": "spins opposed in none of the Fe–Fe pairs at 3.87 Å, half at 4.61 Å and none at 10.58 Å", "energy_meV_per_magnetic_atom": 33}, {"order": "spins opposed in none of the Fe–Fe pairs at 3.87 Å, all at 4.61 Å and all at 10.58 Å", "energy_meV_per_magnetic_atom": 49}, {"order": "spins opposed in all of the Fe–Fe pairs at 3.87 Å, half at 4.61 Å and half at 10.58 Å", "energy_meV_per_magnetic_atom": 87}]}, "structure": {"cell": {"a": 8.377, "b": 3.867, "c": 10.772, "beta": 106.38}, "sites": [["Fe", "2a", 0, 0, 0], ["Pt", "2c", 0, 0, 0.5], ["Pt", "4i", 0.0042, 0, 0.243], ["Pt", "4i", 0.3358, 0, 0.3387], ["Pt", "4i", 0.3375, 0, 0.0792], ["Cu", "4i", 0.3265, 0, 0.8286], ["Cu", "4i", 0.3328, 0, 0.5852]], "relaxed_in": "r²SCAN", "starting_structure": "a calculated one from the Alexandria database"}, "ground_state": {"method": "r²SCAN", "program": "dft", "energy_above_hull_meV_per_atom": 45}, "notes_on_the_results": {"notes": ["By their coarse meshes of k-points, the list's energies can be several meV off.", "The polarisation is averaged over about 0.1 eV, and is negative since it favours the minority spin.", "This is the lowest state found from eight collinear starts. The list's distances and energies, per Fe, are from rougher runs with fewer k-points, on the structure relaxed from parallel spins. With the full k-points, and relaxed only where that promised a gain, the best other state lies 8.9 meV per Fe higher. The list leaves out further states, from +53 up."]}}